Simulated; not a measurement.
{"material": "amorphous SiO₂/largely crystalline HfO₂ with an oxide layer of 50% Mg and 50% Sm", "family": "dipole layers between amorphous silica and largely crystalline hafnia", "design": {"dopant": "Mg", "codopant": "Sm", "share": 50}, "added_cations_1e14_per_cm2": {"Mg": 3.63, "Sm": 3.63}, "method": "Learned potentials made this structure. NEP89 quenched the two films, and PET-MAD relaxed them, and then, with every mass set to 25 u, melted the middle of the stack at 5000 K, held it at 3200 K for 4.5 ps, cooled it to 1400 K in 9 ps and then to 100 K, and relaxed it. r²SCAN in our DFT code at 500 eV (PAW, Γ point, dipole correction) then relaxed it for up to 12 steps, towards 0.12 eV/Å. Atoms tagged 0 stayed where the potentials put them, and those tagged 2 moved as one body. The undoped stacks' and crystalline oxides' values were calculated beforehand in our DFT code, with the same PAW files. A threshold shift is the vacuum step of a blank, which is the same stack with a layer of HfO₂, less this stack's. The learned potential is poor for open 4f shells, so it melted Y in place of Sm, and only the DFT relaxation tells the two apart. There Sm is trivalent, with its 4f electrons held in the core, so their levels are left out of the gap.", "check_against_measurements": "This method missed its check: for six elements, differences between mean shifts were 0.32 V off, where 0.25 was allowed and predicting no change gives 0.44. That supports a large change's direction, and not its size. The other quantities are unchecked. No measured shift was compared for Sm.", "limits": "There is no silicon channel, gate metal or fixed charge, and the layer was put at the interface by hand. The potentials have no explicit long-range electrostatics. PET-MAD's energies favour large dipoles more than r²SCAN's do, so it probably exaggerates differences between layers. The slab's free faces can set its gap. The melt's height is fixed by an assumed volume for each oxide, which the added thickness mostly repeats.", "note": "This is one small glass. Its step scatters from glass to glass by 0.6 to 1.2 V, depending on the layer, so only the mean of many is a prediction. A state's shares are as our DFT code divides it among the atoms, and another division would give other shares.", "caution": "Some of these results are doubtful; see the notes after them.", "zero_of_the_shifts": "The blank only adds HfO₂ to HfO₂, which should shift nothing, yet its vacuum step lies 0.26 ± 0.05 V from that of the stack with no layer, for an unknown cause. So the zero of these shifts is unsure by about that much, and those from the blank were mostly more negative than the measured ones.", "threshold_shift_of_all_cells_V": {"mean": -0.436, "standard_error": 0.072, "cells": 128, "mean_from_the_stack_with_no_layer": -0.172}, "r2SCAN": {"vacuum_step_hafnia_less_silica_eV": -0.91, "slab_gap_eV": 4.169, "highest_filled_state_shares": {"O": 0.96, "Si": 0.0, "Hf": 0.04, "Sm": 0.0, "Mg": 0.0}, "lowest_empty_state_shares": {"O": 0.44, "Si": 0.0, "Hf": 0.33, "Sm": 0.22, "Mg": 0.0}, "threshold_shift_V": -0.38, "largest_force_left_eV_per_angstrom": 0.076, "dopants": {"Mg": {"effective_coordination_number": 4.14, "oxygen_bond_angstrom": 1.988, "share_of_its_oxygens_on_Si": 0.46, "share_of_its_oxygens_on_Hf": 0.62}, "Sm": {"effective_coordination_number": 5.51, "oxygen_bond_angstrom": 2.372, "share_of_its_oxygens_on_Si": 0.36, "share_of_its_oxygens_on_Hf": 0.68}}, "Si_O_Si_bridges": 40, "oxygens_on_one_Si": 16, "O_O_bonds": 0}, "structure_from_the_learned_potentials": {"cell_angstrom": [10.5, 10.5, 28.0], "elements": "O O O Si O Si Si Si Si O O O Si O O Si O O Si O Si O O Si O Si O Si O Si O O O O O Si O O Si O Si O O O O O O Si O O O O O O O Si O Si Si Si Si O Si O O O O O Si O O O O Hf O Hf Hf O O O O O O O O O Hf Hf O O O Hf O Hf O O O O Hf O Hf O O O Hf O Hf Hf O O O O Hf Hf Hf O Hf Hf O Hf O O O Hf Hf Hf O O O Hf O Hf O O O O O O O O Hf O O O O O O O O O Sm O Mg Sm O O Sm Mg Mg Mg Sm O", "tags": "101001111001011111000011000010001111110101010010000100011110101101010100221221221222211121211122222122112111212212211112111122121221112121111222111111111111111111", "positions_angstrom": [[2.568, 5.16, 10.153], [8.64, 5.703, 7.332], [2.43, 9.898, 8.884], [5.654, 4.928, 6.522], [6.681, 10.021, 8.632], [5.959, 0.97, 8.958], [2.532, 5.362, 11.778], [10.446, 9.169, 10.749], [1.429, 4.708, 9.051], [6.353, 4.644, 7.969], [8.553, 8.902, 7.214], [2.768, 1.677, 11.603], [1.719, 0.686, 8.313], [6.843, 3.446, 12.22], [5.797, 6.212, 10.399], [7.04, 4.055, 13.732], [4.556, 0.756, 9.749], [0.381, 2.416, 12.314], [2.967, 1.622, 5.744], [2.766, 3.223, 5.433], [8.082, 9.222, 8.711], [2.188, 3.916, 7.802], [7.69, 7.736, 9.4], [1.21, 1.491, 11.201], [8.873, 7.211, 5.185], [7.969, 4.474, 8.179], [9.904, 9.843, 5.173], [2.728, 4.519, 6.386], [8.165, 6.373, 11.638], [0.227, 0.651, 5.714], [0.451, 7.987, 6.554], [4.494, 1.259, 5.25], [5.345, 1.266, 12.161], [9.347, 9.708, 9.634], [8.113, 4.917, 9.725], [2.547, 8.342, 9.193], [1.189, 1.571, 9.574], [5.637, 8.168, 12.16], [8.563, 2.838, 5.791], [3.564, 9.814, 11.854], [8.208, 5.837, 5.761], [6.874, 1.806, 10.059], [2.876, 1.287, 7.338], [7.985, 1.084, 12.477], [8.455, 3.114, 7.405], [5.592, 3.574, 5.657], [0.61, 10.485, 11.526], [9.53, 8.482, 6.0], [0.432, 0.506, 7.33], [6.58, 5.996, 5.714], [1.726, 0.815, 5.052], [1.136, 8.207, 10.108], [4.114, 5.325, 6.648], [0.811, 6.047, 8.341], [7.326, 1.817, 5.376], [4.776, 7.272, 11.092], [3.11, 4.133, 12.625], [4.067, 0.723, 11.316], [4.186, 0.939, 15.837], [1.43, 6.865, 7.089], [6.805, 1.854, 11.732], [1.761, 5.754, 5.938], [7.403, 6.365, 10.235], [0.223, 4.032, 9.843], [8.563, 4.352, 5.105], [9.69, 8.508, 12.012], [5.712, 1.647, 7.489], [3.943, 8.0, 9.912], [5.797, 2.002, 5.918], [6.535, 2.952, 14.866], [2.737, 7.598, 7.719], [9.898, 2.016, 5.41], [8.316, 3.053, 21.135], [9.79, 10.052, 22.519], [9.295, 2.215, 15.212], [9.791, 3.052, 22.52], [1.952, 8.302, 21.416], [8.121, 5.769, 16.408], [0.585, 4.8, 22.887], [3.065, 6.552, 21.132], [1.004, 5.589, 12.333], [5.786, 6.554, 20.938], [8.644, 1.304, 22.948], [3.393, 4.802, 22.946], [8.314, 6.555, 21.136], [2.189, 4.905, 19.217], [6.313, 3.097, 18.828], [2.534, 10.048, 18.505], [0.585, 8.303, 22.89], [2.114, 6.726, 17.251], [5.785, 10.052, 20.938], [4.842, 4.232, 15.776], [9.771, 5.265, 18.456], [8.071, 6.576, 18.263], [0.539, 3.052, 20.932], [5.833, 1.302, 22.895], [3.067, 3.052, 21.131], [8.645, 8.304, 22.948], [4.539, 3.051, 22.522], [3.589, 6.641, 12.05], [7.202, 1.304, 21.423], [3.392, 1.303, 22.945], [3.767, 10.405, 14.689], [4.476, 9.066, 18.33], [7.204, 4.803, 21.422], [2.091, 8.029, 13.957], [6.415, 7.006, 15.496], [6.444, 9.734, 18.302], [0.536, 10.051, 20.933], [7.715, 2.942, 17.371], [0.537, 6.553, 20.933], [8.646, 4.805, 22.947], [9.867, 9.279, 16.473], [7.2, 8.304, 21.425], [1.954, 4.801, 21.416], [1.282, 3.164, 16.978], [0.731, 6.566, 18.794], [2.543, 3.022, 18.374], [7.072, 4.915, 19.247], [4.536, 10.052, 22.523], [2.128, 8.142, 19.324], [3.136, 5.004, 15.203], [10.445, 7.61, 15.353], [1.762, 6.538, 15.324], [1.953, 1.303, 21.416], [9.79, 6.553, 22.519], [7.178, 8.221, 19.36], [5.834, 4.802, 22.892], [0.436, 5.031, 15.088], [4.537, 6.551, 22.522], [5.788, 3.052, 20.938], [3.881, 8.784, 13.542], [1.026, 9.819, 17.298], [5.738, 0.671, 16.356], [3.392, 8.302, 22.944], [2.075, 1.33, 19.332], [0.584, 1.303, 22.887], [5.988, 5.216, 14.306], [8.241, 10.418, 17.107], [6.719, 1.167, 19.189], [7.634, 1.539, 16.01], [3.064, 10.053, 21.132], [8.313, 10.053, 21.135], [5.832, 8.302, 22.897], [7.837, 7.593, 14.28], [3.848, 2.457, 15.249], [10.0, 10.159, 14.668], [5.211, 5.826, 16.999], [9.738, 7.799, 18.12], [7.007, 8.111, 17.03], [9.676, 4.61, 11.61], [3.318, 0.915, 17.212], [9.181, 6.204, 14.72], [1.981, 3.373, 14.166], [4.565, 3.361, 17.838], [4.72, 7.787, 15.012], [9.741, 3.923, 16.647], [7.724, 8.1, 12.457], [9.623, 1.187, 13.477], [0.275, 8.727, 13.634], [4.041, 6.874, 18.658], [8.564, 4.575, 13.747]]}, "structure_after_r2SCAN": {"cell_angstrom": [10.5, 10.5, 28.0], "elements": "O O O Si O Si Si Si Si O O O Si O O Si O O Si O Si O O Si O Si O Si O Si O O O O O Si O O Si O Si O O O O O O Si O O O O O O O Si O Si Si Si Si O Si O O O O O Si O O O O Hf O Hf Hf O O O O O O O O O Hf Hf O O O Hf O Hf O O O O Hf O Hf O O O Hf O Hf Hf O O O O Hf Hf Hf O Hf Hf O Hf O O O Hf Hf Hf O O O Hf O Hf O O O O O O O O Hf O O O O O O O O O Sm O Mg Sm O O Sm Mg Mg Mg Sm O", "tags": "101001111001011111000011000010001111110101010010000100011110101101010100221221221222211121211122222122112111212212211112111122121221112121111222111111111111111111", "positions_angstrom": [[2.637, 5.249, 10.075], [8.64, 5.703, 7.332], [2.442, 9.907, 8.888], [5.654, 4.928, 6.522], [6.681, 10.021, 8.632], [5.979, 0.975, 8.944], [2.647, 5.393, 11.704], [10.487, 9.14, 10.686], [1.476, 4.73, 9.038], [6.353, 4.644, 7.969], [8.553, 8.902, 7.214], [2.796, 1.642, 11.647], [1.719, 0.686, 8.313], [7.182, 3.326, 12.148], [5.844, 6.175, 10.309], [7.245, 3.947, 13.672], [4.576, 0.816, 9.738], [0.41, 2.361, 12.252], [2.967, 1.622, 5.744], [2.766, 3.223, 5.433], [8.082, 9.222, 8.711], [2.188, 3.916, 7.802], [7.73, 7.745, 9.419], [1.257, 1.455, 11.17], [8.873, 7.211, 5.185], [7.969, 4.474, 8.179], [9.904, 9.843, 5.173], [2.728, 4.519, 6.386], [8.164, 6.358, 11.649], [0.227, 0.651, 5.714], [0.451, 7.987, 6.554], [4.494, 1.259, 5.25], [5.406, 1.339, 12.133], [9.38, 9.707, 9.598], [8.162, 4.919, 9.709], [2.596, 8.349, 9.176], [1.231, 1.582, 9.563], [5.762, 8.175, 12.034], [8.563, 2.838, 5.791], [3.675, 9.809, 11.794], [8.208, 5.837, 5.761], [6.96, 1.752, 10.021], [2.876, 1.287, 7.338], [8.005, 0.819, 12.412], [8.455, 3.114, 7.405], [5.592, 3.574, 5.657], [0.648, 10.452, 11.477], [9.53, 8.482, 6.0], [0.432, 0.506, 7.33], [6.58, 5.996, 5.714], [1.726, 0.815, 5.052], [1.192, 8.184, 10.08], [4.114, 5.325, 6.648], [0.811, 6.047, 8.341], [7.326, 1.817, 5.376], [4.875, 7.28, 10.99], [3.236, 4.12, 12.453], [4.134, 0.746, 11.312], [4.39, 0.811, 15.704], [1.43, 6.865, 7.089], [6.924, 1.747, 11.684], [1.761, 5.754, 5.938], [7.45, 6.356, 10.229], [0.324, 3.987, 9.826], [8.563, 4.352, 5.105], [9.764, 8.448, 11.937], [5.712, 1.647, 7.489], [4.022, 8.025, 9.841], [5.797, 2.002, 5.918], [6.719, 2.823, 14.748], [2.737, 7.598, 7.719], [9.898, 2.016, 5.41], [8.585, 2.916, 20.944], [10.058, 9.915, 22.328], [9.454, 2.032, 14.998], [10.06, 2.915, 22.328], [2.221, 8.164, 21.225], [8.318, 5.681, 16.294], [0.854, 4.663, 22.696], [3.334, 6.414, 20.94], [1.147, 5.657, 12.293], [6.055, 6.416, 20.747], [8.913, 1.166, 22.757], [3.662, 4.665, 22.755], [8.583, 6.418, 20.944], [2.431, 4.755, 19.027], [6.542, 2.962, 18.642], [2.775, 9.918, 18.358], [0.854, 8.165, 22.699], [2.328, 6.595, 17.059], [6.054, 9.915, 20.747], [5.032, 4.097, 15.609], [9.998, 5.158, 18.336], [8.314, 6.455, 18.139], [0.808, 2.914, 20.74], [6.102, 1.164, 22.704], [3.336, 2.915, 20.94], [8.914, 8.167, 22.757], [4.808, 2.914, 22.33], [3.712, 6.666, 11.982], [7.472, 1.166, 21.232], [3.661, 1.166, 22.754], [3.893, 10.286, 14.588], [4.7, 8.986, 18.202], [7.473, 4.666, 21.23], [2.248, 7.958, 13.838], [6.578, 6.89, 15.375], [6.669, 9.616, 18.172], [0.805, 9.914, 20.741], [7.907, 2.738, 17.185], [0.806, 6.415, 20.742], [8.915, 4.668, 22.756], [10.112, 9.161, 16.355], [7.47, 8.166, 21.234], [2.223, 4.663, 21.225], [1.565, 3.0, 16.743], [0.994, 6.437, 18.596], [2.784, 2.86, 18.172], [7.31, 4.773, 19.066], [4.805, 9.914, 22.331], [2.36, 8.012, 19.147], [3.348, 4.886, 15.04], [10.654, 7.497, 15.243], [1.977, 6.412, 15.144], [2.222, 1.165, 21.224], [10.059, 6.415, 22.328], [7.452, 8.108, 19.203], [6.103, 4.664, 22.701], [0.638, 4.933, 14.938], [4.806, 6.414, 22.331], [6.058, 2.914, 20.746], [4.025, 8.686, 13.428], [1.295, 9.708, 17.114], [5.941, 0.496, 16.169], [3.661, 8.165, 22.753], [2.284, 1.201, 19.155], [0.854, 1.166, 22.696], [6.166, 5.101, 14.148], [8.444, 10.257, 16.963], [6.963, 1.046, 19.032], [7.826, 1.34, 15.821], [3.333, 9.915, 20.941], [8.582, 9.916, 20.944], [6.102, 8.165, 22.706], [8.017, 7.551, 14.216], [4.077, 2.316, 15.102], [10.167, 10.016, 14.54], [5.459, 5.655, 16.821], [9.977, 7.679, 17.953], [7.096, 7.966, 16.932], [9.751, 4.593, 11.614], [3.566, 0.827, 17.102], [9.363, 6.156, 14.657], [2.135, 3.178, 14.033], [4.792, 3.232, 17.681], [4.89, 7.68, 14.873], [9.924, 3.772, 16.481], [7.819, 8.133, 12.419], [9.731, 0.982, 13.298], [0.425, 8.577, 13.516], [4.372, 6.724, 18.564], [8.747, 4.49, 13.79]]}, "notes_on_the_results": {"known_limit": "Where our DFT code holds a lanthanide's 4f shell in the core, it uses pslibrary's PAW files with an added f projector. That projector was set by agreement with VASP, so a repeat in VASP isn't wholly independent. "}, "run_times": ["melt and quench of 2 cells with the learned potential PET-MAD, 64 runs (162 atoms): 2,073 to 5,385 s each on 4 vCPUs (AMD EPYC, Intel Xeon).", "r²SCAN relaxation in our DFT code, 128 runs (162 atoms): 126 to 837 s each on 16 vCPUs (AMD EPYC, Intel Xeon).", "HSE06 single point in our DFT code, 4 runs (162 atoms): 454 to 574 s each on 16 vCPUs (AMD EPYC)."]}